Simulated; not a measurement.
{"formula": "CaTiSiO5", "space_group": "C2/c", "property": "cell", "units": {"volume": "Å³ per atom", "a": "Å", "b": "Å", "c": "Å", "β": "degrees"}, "notes": ["A calculated cell leaves out zero-point and thermal expansion, unless its method names them.", "The starting structure is a calculated one from the Materials Project, with 16 atoms in the primitive cell.", "A method without structure_from relaxed the crystal itself. Its time sums all of its runs on this crystal, with any search of magnetic orders. A method with structure_from starts from that ground state, whose runs its time leaves out, and so does one with relaxed_again_from, which then relaxes the crystal by its own method. Runs on elements and free atoms, which many crystals share, are mostly left out too. Machines differ, so like runs' times can differ severalfold. K-points are counted before symmetry."], "calculated": {"the local density approximation": [{"method": "LDA", "program": "our DFT code", "values": {"volume": 11.08, "a": 6.478, "b": 8.597, "c": 6.956, "β": 113.71}, "vCPU_hours": 0.25, "longest_run": "Our DFT code, LDA relaxation (16 atoms, 63 k-points, 6 steps): 51 s on 4 vCPUs (Intel Xeon)"}], "GGAs": [{"method": "AM05", "program": "VASP 6.6.1", "values": {"volume": 11.54, "a": 6.596, "b": 8.683, "c": 7.059, "β": 114.01}}, {"method": "BLYP", "program": "our DFT code", "values": {"volume": 12.16, "a": 6.741, "b": 8.819, "c": 7.187, "β": 114.35}, "vCPU_hours": 0.25, "longest_run": "Our DFT code, BLYP single point with band energies (16 atoms, 48 k-points, bands at 108 k-points): 51 s on 4 vCPUs (Intel Xeon)"}, {"method": "PBE", "program": "our DFT code", "values": {"volume": 11.85, "a": 6.663, "b": 8.758, "c": 7.121, "β": 114.09}, "vCPU_hours": 0.26, "longest_run": "Our DFT code, PBE single point with band energies (16 atoms, 48 k-points, bands at 109 k-points): 51 s on 4 vCPUs (Intel Xeon)"}, {"method": "PBEsol", "program": "our DFT code", "values": {"volume": 11.45, "a": 6.564, "b": 8.675, "c": 7.035, "β": 113.86}, "vCPU_hours": 0.26, "longest_run": "Our DFT code, PBEsol single point with band energies (16 atoms, 48 k-points, bands at 109 k-points): 51 s on 4 vCPUs (Intel Xeon)"}, {"method": "revPBE", "program": "our DFT code", "values": {"volume": 12.13, "a": 6.734, "b": 8.808, "c": 7.179, "β": 114.24}, "vCPU_hours": 0.25, "longest_run": "Our DFT code, revPBE relaxation (16 atoms, 48 k-points, 7 steps): 49 s on 4 vCPUs (Intel Xeon)"}, {"method": "RPBE", "program": "our DFT code", "values": {"volume": 12.23, "a": 6.758, "b": 8.826, "c": 7.197, "β": 114.28}, "vCPU_hours": 0.26, "longest_run": "Our DFT code, RPBE relaxation (16 atoms, 48 k-points, 7 steps): 55 s on 4 vCPUs (Intel Xeon)"}, {"method": "PBEsol, at 300 K with vibrations, on the crystal relaxed again in that", "program": "Our DFT code; the learned potential PET-OMAD; the learned potential PET-MAD; the learned potential PET-OMat", "relaxed_again_from": "r²SCAN", "calculation": "quasi-harmonic phonons", "notes": ["Learned potentials only chose its wavevectors and screened its stability."], "values": {"volume": 11.56}, "details": {"volume": "and 11.45 without them"}, "vCPU_hours": 8.2, "longest_run": "Our DFT code, PBEsol single point (64 atoms, 25 k-points): 53 s on 16 vCPUs (Intel Xeon)"}], "GGAs with dispersion forces": [{"method": "BEEF-vdW", "program": "VASP 6.6.1", "values": {"volume": 11.9, "a": 6.665, "b": 8.785, "c": 7.121, "β": 114.02}}, {"method": "optB86b-vdW", "program": "VASP 6.6.1", "values": {"volume": 11.54, "a": 6.568, "b": 8.724, "c": 7.04, "β": 113.68}}, {"method": "optB88-vdW", "program": "VASP 6.6.1", "values": {"volume": 11.62, "a": 6.586, "b": 8.741, "c": 7.057, "β": 113.75}}, {"method": "PBE+D3", "program": "our DFT code", "values": {"volume": 11.55, "a": 6.573, "b": 8.717, "c": 7.046, "β": 113.72}, "vCPU_hours": 0.26, "longest_run": "Our DFT code, PBE+D3 single point with band energies (16 atoms, 48 k-points, bands at 109 k-points): 47 s on 4 vCPUs (Intel Xeon)"}, {"method": "rev-vdW-DF2", "program": "VASP 6.6.1", "values": {"volume": 11.58, "a": 6.578, "b": 8.728, "c": 7.049, "β": 113.75}}, {"method": "revPBE+D3", "program": "our DFT code", "values": {"volume": 11.52, "a": 6.556, "b": 8.725, "c": 7.033, "β": 113.56}, "vCPU_hours": 0.25, "longest_run": "Our DFT code, revPBE+D3 single point with band energies (16 atoms, 48 k-points, bands at 109 k-points): 52 s on 4 vCPUs (Intel Xeon)"}, {"method": "rVV10", "program": "VASP 6.6.1", "values": {"volume": 11.8, "a": 6.621, "b": 8.785, "c": 7.094, "β": 113.8}}, {"method": "vdW-DF-cx", "program": "VASP 6.6.1", "values": {"volume": 11.47, "a": 6.552, "b": 8.705, "c": 7.027, "β": 113.66}}, {"method": "vdW-DF2", "program": "VASP 6.6.1", "values": {"volume": 12.19, "a": 6.707, "b": 8.871, "c": 7.176, "β": 114.03}}, {"method": "vdW-DF3-opt2", "program": "VASP 6.6.1", "values": {"volume": 11.52, "a": 6.564, "b": 8.716, "c": 7.037, "β": 113.72}}], "meta-GGAs": [{"method": "LAK", "program": "VASP 6.6.1", "values": {"volume": 11.66, "a": 6.608, "b": 8.74, "c": 7.064, "β": 113.88}}, {"method": "MS2", "program": "VASP 6.6.1", "values": {"volume": 11.51, "a": 6.578, "b": 8.695, "c": 7.044, "β": 113.88}}, {"method": "revTPSS", "program": "VASP 6.6.1", "values": {"volume": 11.62, "a": 6.595, "b": 8.726, "c": 7.066, "β": 113.82}}, {"method": "r²SCAN", "program": "our DFT code", "values": {"volume": 11.51, "a": 6.574, "b": 8.697, "c": 7.038, "β": 113.81}, "vCPU_hours": 0.22, "longest_run": "Our DFT code, r²SCAN single point (16 atoms, 48 k-points, spin-polarised): 40 s on 4 vCPUs (Intel Xeon)"}, {"method": "r²SCAN", "program": "VASP 6.6.1", "values": {"volume": 11.5, "a": 6.574, "b": 8.695, "c": 7.035, "β": 113.81}}, {"method": "r²SCAN+D3", "program": "our DFT code", "values": {"volume": 11.38, "a": 6.538, "b": 8.678, "c": 7.006, "β": 113.67}, "vCPU_hours": 0.24, "longest_run": "Our DFT code, r²SCAN+D3 single point (16 atoms, 48 k-points, spin-polarised): 40 s on 4 vCPUs (Intel Xeon)"}, {"method": "r²SCAN+D4", "program": "our DFT code", "values": {"volume": 11.41, "a": 6.549, "b": 8.682, "c": 7.014, "β": 113.71}, "vCPU_hours": 0.21, "longest_run": "Our DFT code, r²SCAN+D4 single point (16 atoms, 48 k-points, spin-polarised): 40 s on 4 vCPUs (Intel Xeon)"}, {"method": "r²SCAN+rVV10", "program": "our DFT code", "values": {"volume": 11.39, "a": 6.539, "b": 8.684, "c": 7.007, "β": 113.64}, "vCPU_hours": 0.2, "longest_run": "Our DFT code, r²SCAN+rVV10 single point (16 atoms, 48 k-points, spin-polarised): 36 s on 4 vCPUs (Intel Xeon)"}, {"method": "SCAN", "program": "VASP 6.6.1", "values": {"volume": 11.42, "a": 6.556, "b": 8.679, "c": 7.019, "β": 113.79}}, {"method": "r²SCAN, at 300 K with vibrations", "program": "Our DFT code; the learned potential PET-OMAD; the learned potential PET-MAD; the learned potential PET-OMat", "structure_from": "r²SCAN", "calculation": "quasi-harmonic phonons", "notes": ["Learned potentials only chose its wavevectors and screened its stability."], "values": {"volume": 11.62}, "details": {"volume": "and 11.51 without them"}, "vCPU_hours": 10, "longest_run": "Our DFT code, r²SCAN single point (64 atoms, 25 k-points): 68 s on 16 vCPUs (Intel Xeon)"}], "hybrid functionals": [{"method": "B3LYP", "program": "our DFT code", "values": {"volume": 11.78, "a": 6.665, "b": 8.736, "c": 7.104, "β": 114.26}, "vCPU_hours": 0.39, "longest_run": "Our DFT code, r²SCAN single point (16 atoms, 48 k-points, spin-polarised): 40 s on 4 vCPUs (Intel Xeon)"}, {"method": "HSE06", "program": "our DFT code", "values": {"volume": 11.51, "a": 6.596, "b": 8.679, "c": 7.043, "β": 114.01}, "vCPU_hours": 0.6, "longest_run": "Our DFT code, HSE06 single point with band energies (16 atoms, 30 k-points, bands at 6 k-points): 61 s on 16 vCPUs (Intel Xeon)"}, {"method": "HSE06+D3", "program": "our DFT code", "values": {"volume": 11.2, "a": 6.505, "b": 8.631, "c": 6.967, "β": 113.64}, "vCPU_hours": 0.52, "longest_run": "Our DFT code, HSE06+D3 relaxation (16 atoms, 3×3×3 k-mesh, 6 steps): 57 s on 16 vCPUs (Intel Xeon)"}, {"method": "HSEsol", "program": "our DFT code", "values": {"volume": 11.24, "a": 6.531, "b": 8.624, "c": 6.986, "β": 113.88}, "vCPU_hours": 1.7, "longest_run": "Our DFT code, HSEsol relaxation (16 atoms, 3×3×3 k-mesh, 8 steps): 4.9 min on 16 vCPUs (Intel Xeon)"}, {"method": "PBE0", "program": "our DFT code", "values": {"volume": 11.5, "a": 6.591, "b": 8.678, "c": 7.04, "β": 113.99}, "vCPU_hours": 0.66, "longest_run": "Our DFT code, PBE0 single point with band energies (16 atoms, 30 k-points, bands at 6 k-points): 69 s on 16 vCPUs (Intel Xeon)"}, {"method": "r²SCAN0", "program": "our DFT code", "values": {"volume": 11.32, "a": 6.543, "b": 8.651, "c": 6.995, "β": 113.81}, "vCPU_hours": 0.38, "longest_run": "Our DFT code, r²SCAN single point (16 atoms, 48 k-points, spin-polarised): 40 s on 4 vCPUs (Intel Xeon)"}, {"method": "r²SCANh", "program": "our DFT code", "values": {"volume": 11.43, "a": 6.562, "b": 8.677, "c": 7.021, "β": 113.82}, "vCPU_hours": 0.42, "longest_run": "Our DFT code, r²SCAN single point (16 atoms, 48 k-points, spin-polarised): 40 s on 4 vCPUs (Intel Xeon)"}], "quantum Monte Carlo and coupled clusters": [{"method": "AFQMC", "program": "Our DFT code; VASP 6.6.1", "structure_from": "r²SCAN", "calculation": "AFQMC on the volume", "qualified_as": {"volume": "in a supercell of 16 atoms, carried to the infinite crystal by the RPA"}, "uncertainty_of_the_calculation": {"volume": 0.13}, "notes": ["Our DFT code calculated the energy by auxiliary-field quantum Monte Carlo (AFQMC) at 10.41, 11.51 and 12.72 Å³ per atom, in a supercell of 16 atoms at one k-point, with a basis made from PBEsol's orbitals. VASP carried it to the infinite crystal by the random-phase approximation (RPA) on Hartree–Fock orbitals. The cell's shape changes as it does under a slight pressure in r²SCAN. At each volume, r²SCAN relaxed the atoms."], "values": {"volume": 11.44}}]}, "without_a_value": [{"methods": ["OFR2 in VASP"], "why": "Our set-up doesn't run it."}]}